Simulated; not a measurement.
{"formula": "Ca3N2", "space_group": "R-3c", "property": "spin–orbit splittings at the band edges", "method": {"name": "r²SCAN with spin–orbit coupling", "program": "dft", "known_error": "In our tests on 11 semiconductors with no atom heavier than tellurium, r²SCAN's split-off energies were typically 5% under the measured ones (in Carrier and Wei, arXiv:cond-mat/0403409), while its gaps are usually too narrow, and its spin splittings have had only one test against measurement (Sakano et al., arXiv:1205.3005)."}, "notes": ["The bands, and so the gap, were made self-consistent with spin–orbit coupling, with no atom moved.", "The crystal has an inversion, which with time reversal keeps every level twofold, so no band's spins are split.", "Coordinates of k are in the reciprocal axes of the conventional cell.", "The remaining notes are on the crystal's structure and ground state.", "A real form can lie above another if it is made at high pressure or temperature. DFT can also misrank two forms, as r²SCAN puts rutile above anatase, and hcp Co above bcc.", "The gap in r²SCAN is typically 20 to 30% too narrow, by our tests."], "caution": "The crystal's structure or ground state is in some doubt; see the notes after the results.", "values": {"r²SCAN_gap_without_the_coupling_eV": 1.22, "r²SCAN_gap_with_the_coupling_eV": 1.22, "valence_top_at": "near k = (0, 0.46, 0.79)", "conduction_bottom_at": "Γ", "valence_spin_splitting_meV": 0, "valence_spin_splitting_coefficient_α_eV_Å": 0, "conduction_spin_splitting_meV": 0, "conduction_spin_splitting_coefficient_α_eV_Å": 0}, "measured": ["Measured on Ca3N2 (α, anti-bixbyite, Ia-3): band gap 1.55 eV."], "structure": {"cell": {"a": 6.162, "c": 16.507}, "sites": [["Ca", "18e", 0.2991, 0, 0.25], ["N", "12c", 0, 0, 0.1461]], "relaxed_in": "r²SCAN", "starting_structure": "a calculated one from the Materials Project"}, "ground_state": {"method": "r²SCAN", "program": "dft", "energy_above_hull_meV_per_atom": 17, "magnetic_order": "none"}, "notes_on_the_results": {"notes": ["Without the coupling, neither edge is a threefold level that lies clear of the other bands, so no split-off energy is given.", "The remaining notes are on the crystal's structure and ground state.", "The crystal lies 17 meV per atom above another structure of this formula, one from the Materials Project in space group Ia-3."]}, "run_times": {"this_property": ["r²SCAN+SOC single point with band energies (10 atoms, 4×4×4 k-mesh, with a search for the band edges over many further k-points): 6 s on 16 vCPUs (AMD EPYC)."]}}